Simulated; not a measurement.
{"formula": "ScTi3Co4", "space_group": "P4/mmm", "property": "orbital make-up of the electronic states", "method": {"name": "r²SCAN, with Löwdin's projections of the states", "program": "our DFT code", "known_error": "In our tests on 61 crystals, our DFT code and VASP agreed within 0.05 eV on a centre and 1 point on a share nine times in ten, but another choice of orbitals often changes a share by 10 to 60% of itself, and typically moves a centre by 0.1 eV, or by 0.3 for an early metal's d and 0.7 for a metal's p."}, "notes": ["Our DFT code projects the states on free atoms' orbitals, made orthogonal by Löwdin's method, and our own script averages over energy, so counts and shares are approximate.", "A shell's centre is the mean energy of the middle 80% of its filled states, over all its element's atoms, and its marks are the means around their 10% and 90% points. Its count includes its share of the bonds, so a formally empty shell has one too.", "Energies are from the Fermi level, and states are counted down to −12 eV, or −17 for Sc 3d and Ti 3d. A shell may have gaps between its marks, so its centre is a mean and needn't be a level. Weight in a distant band can pull a mark far out, and the centre too.", "Densities of states are of both spins, and are converged to about 5%, except beside narrow peaks and in dips. Those at the Fermi level are averaged over about 0.1 eV, so beside a steep edge they take in its tail.", "The rest of the states lies in shells that aren't named, such as most elements' outer s, or in no orbital, as between the atoms. Most metals' empty p shells aren't projected on, so their neighbours' counts and shares take in part of that weight.", "The d shell of Sc is wide enough to take in part of the neighbours' states, so its weight in the filled states and at the Fermi level can be too high.", "The remaining notes are on the crystal's structure and ground state.", "r²SCAN puts the magnetic metals Cr, Fe and Co too low in energy beside many of their compounds, so one that has been made can seem unstable, most of all where that element is among its competing phases.", "r²SCAN can give a metal moments that are too large, or that the real one lacks, and can choose the wrong order."], "values": {"filled_shells": {"Sc 3d": {"electrons_per_atom": 2.1, "centre_eV": -2.3, "lower_mark_eV": -4.1, "upper_mark_eV": -0.8}, "Ti 3d": {"electrons_per_atom": 2.9, "centre_eV": -2.26, "lower_mark_eV": -4.0, "upper_mark_eV": -0.6}, "Co 3d": {"electrons_per_atom": 7.8, "centre_eV": -2.46, "lower_mark_eV": -3.8, "upper_mark_eV": -1.3}}, "states_at_the_fermi_level_per_eV_per_atom": 0.47, "mean_states_per_eV_per_atom_in_ranges_from_the_fermi_level": {"−1.5 to 0 eV": 0.83, "−0.3 to 0 eV": 0.41, "0 to 0.3 eV": 0.52, "0 to 1.5 eV": 1.25}, "shares_at_the_fermi_level_percent": {"Ti 3d": 50, "Co 3d": 18, "Sc 3d": 8, "the rest": 24}, "states_at_the_fermi_level_per_eV_per_atom_of_its_element": {"Sc 3d": 0.31, "Ti 3d": 0.62, "Co 3d": 0.17}}, "structure": {"cell": {"a": 4.278, "c": 6.058}, "sites": [["Sc", "1a", 0, 0, 0], ["Ti", "1b", 0, 0, 0.5], ["Ti", "1c", 0.5, 0.5, 0], ["Ti", "1d", 0.5, 0.5, 0.5], ["Co", "4i", 0, 0.5, 0.261]], "relaxed_in": "r²SCAN", "starting_structure": "a calculated one from the Alexandria database"}, "ground_state": {"method": "r²SCAN", "program": "our DFT code", "energy_above_hull_meV_per_atom": 18, "magnetic_order": "ferromagnetic"}, "notes_on_the_results": {"notes": ["Within 1.5 eV of the Fermi level the density of states, per eV and atom and averaged over about 0.1 eV, is highest (2.49) at +1.25 eV. Within 1.5 eV of the Fermi level it is lowest (0.39) at −0.25 eV."]}, "run_times": {"this_property": ["Our DFT code, r²SCAN single point with density of states (8 atoms, 384 k-points, 2,475-point k-mesh for the density of states, spin-polarised): 25 s on 16 vCPUs (AMD EPYC)."]}}